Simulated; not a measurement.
{"formula": "La7Zn3", "space_group": "C2/m", "property": "optical response and colour of a metal", "method": {"name": "r²SCAN", "program": "dft", "known_error": "In our tests on 21 metals, its reflectance near 633 nm missed the measured one by 4 percentage points in the median, but by 19 to 28 in copper, TiN and AuAl₂, and in an earlier test by 38 in VN."}, "notes": ["The spectrum is that of independent particles, without local fields or spin–orbit coupling. The free electrons' damping isn't calculated, but taken as 0.1 eV. The transitions between bands are smeared by 0.1 eV, and their lifetimes, which would smooth peaks and dips, are left out.", "A reflectance is a flat surface's at normal incidence, and the colour is that of its mirror reflection in daylight. They and ε are means over polarisations. The film is free-standing and has that mean ε, and the sunlight is AM1.5G. The sphere is far smaller than the wavelength, and a value for a range is a mean over photon energy.", "r²SCAN misplaces the f levels of La, so the transitions from or to them are unreliable.", "The lowest plasmon is taken as the first energy at which ε₁ rises through zero with an ε₂ under 2, or under 5 if that zero is sharp. The strongest peak of energy loss can lie far higher. Over 8 eV ε₁ often grazes zero, so the plasmon can be many eV wide, and another zero could have counted. Its energy hasn't been tested against measurement."], "values": {"unscreened_plasma_energy_of_free_electrons_eV": 2.35, "least_unscreened_plasma_energy_over_polarisations_eV": 1.98, "polarisation_of_plasmon_and_onset": "in the direction in which the crystal conducts best", "lowest_plasmon_eV": 11.02, "interband_onset_eV": null, "reflectance_percent": {"450 nm": 67, "550 nm": 70, "633 nm": 68, "650 nm": 68}, "permittivity_at_633_nm": {"ε1": -13, "ε2": 26}, "interband_ε2": {"0.5 eV": 88, "0.75 eV": 70, "1 eV": 55, "1.25 eV": 42, "1.5 eV": 36, "2 eV": 25, "3 eV": 7.6, "5 eV": 5.4}, "plasmonic_quality_−ε1/ε2_at_633_nm": 0.49, "colour_CIELAB": {"L*": 87, "a*": -2, "b*": 2, "C*": 2}, "sunlight_absorbed_by_an_opaque_piece_percent": 32, "daylight_through_a_10_nm_film_percent": 20, "width_of_hyperbolic_range_eV": 0.0, "absorption_of_a_small_sphere_in_water_um2_per_um3": {"400 to 700 nm": 17, "700 to 1350 nm": 3.6}, "mean_interband_ε2_from_800_to_2500_nm": 56}, "structure": {"cell": {"a": 17.248, "b": 5.3, "c": 6.916, "beta": 106.06}, "sites": [["La", "2a", 0, 0, 0], ["La", "4i", 0.1933, 0, 0.6407], ["La", "4i", 0.3536, 0, 0.066], ["La", "4i", 0.4226, 0, 0.634], ["Zn", "2c", 0, 0, 0.5], ["Zn", "4i", 0.1911, 0, 0.1921]], "relaxed_in": "r²SCAN", "starting_structure": "a calculated one from the Alexandria database"}, "ground_state": {"method": "r²SCAN", "program": "dft", "energy_above_hull_meV_per_atom": 29, "magnetic_order": "none"}, "notes_on_the_results": {"notes": ["The free electrons' plasma energy is 2.35 eV (2.6 along b, 2.4 at 26° from a and 2.0 at 42° from c). The plasmon is given for light polarised in the direction in which the crystal conducts best. That polarisation's ε₁ first rises through zero at 0.35 eV, but with an ε₂ of 97 that is too damped to count as a plasmon. The lowest zero that is sharp, or has little loss, is the plasmon at 11.02 eV.", "For light polarised in the direction in which the crystal conducts best, the ε₂ of the transitions between bands is already over 1 at 0.3 eV, the lowest energy that is looked at, so no onset is given. A clear window, in which it stays under 1 just above the plasmon, is looked for only where the plasmon lies under 5 eV.", "The absorption of a small sphere of it in water has no strong, clear peak between 0.5 and 5 eV, but rises to 98 μm² per μm³ by 5 eV. The sphere's plasmon needs ε₁ near −3.5 and a small ε₂.", "From 0.56 eV to 0.95 eV, ε₁ is negative for one polarisation and positive for another, and that is the widest of several such stretches. But to count as hyperbolic it has to be larger in size than ε₂ in both, and no such range is 0.05 eV wide. Within that stretch it comes nearest at 0.71 eV, where ε is −10 + 80i at 18° from a and 9.6 + 72i along b."]}, "run_times": {"this_property": ["r²SCAN single point with independent-particle optics (10 atoms, 200 k-points, 100-point k-mesh for the optics, 224 bands, k·p interpolation between the k-points): 59 s on 16 vCPUs (AMD EPYC)."]}}